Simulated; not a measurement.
{"formula": "La2Pd4AuSn3", "space_group": "P-4m2", "property": "optical response and colour of a metal", "method": {"name": "r²SCAN", "program": "dft", "known_error": "In our tests on 21 metals, its reflectance near 633 nm missed the measured one by 4 percentage points in the median, but by 19 to 28 in copper, TiN and AuAl₂, and in an earlier test by 38 in VN."}, "notes": ["The spectrum is that of independent particles, without local fields or spin–orbit coupling. The free electrons' damping isn't calculated, but taken as 0.1 eV. The transitions between bands are smeared by 0.1 eV, and their lifetimes, which would smooth peaks and dips, are left out.", "A reflectance is a flat surface's at normal incidence, and the colour is that of its mirror reflection in daylight. They and ε are means over polarisations. The film is free-standing and has that mean ε, and the sunlight is AM1.5G. The sphere is far smaller than the wavelength, and a value for a range is a mean over photon energy.", "r²SCAN misplaces the f levels of La, so the transitions from or to them are unreliable.", "The lowest plasmon is taken as the first energy at which ε₁ rises through zero with an ε₂ under 2, or under 5 if that zero is sharp. The strongest peak of energy loss can lie far higher. Over 8 eV ε₁ often grazes zero, so the plasmon can be many eV wide, and another zero could have counted. Its energy hasn't been tested against measurement."], "values": {"unscreened_plasma_energy_of_free_electrons_eV": 4.19, "least_unscreened_plasma_energy_over_polarisations_eV": 3.15, "polarisation_of_plasmon_and_onset": "across c", "lowest_plasmon_eV": 11.4, "interband_onset_eV": null, "reflectance_percent": {"450 nm": 38, "550 nm": 51, "633 nm": 52, "650 nm": 53}, "permittivity_at_633_nm": {"ε1": -3.5, "ε2": 13}, "interband_ε2": {"0.5 eV": 72, "0.75 eV": 44, "1 eV": 26, "1.25 eV": 19, "1.5 eV": 13, "2 eV": 13, "3 eV": 8.7, "5 eV": 7.1}, "plasmonic_quality_−ε1/ε2_at_633_nm": 0.27, "colour_CIELAB": {"L*": 76, "a*": -2, "b*": 12, "C*": 12}, "sunlight_absorbed_by_an_opaque_piece_percent": 41, "daylight_through_a_10_nm_film_percent": 37, "width_of_hyperbolic_range_eV": 0.0, "absorption_of_a_small_sphere_in_water_um2_per_um3": {"400 to 700 nm": 24, "700 to 1350 nm": 7.3}, "mean_interband_ε2_from_800_to_2500_nm": 31}, "structure": {"cell": {"a": 4.562, "c": 10.754}, "sites": [["La", "2g", 0, 0.5, 0.2571], ["Pd", "1a", 0, 0, 0], ["Pd", "1b", 0.5, 0.5, 0], ["Pd", "2g", 0, 0.5, 0.6345], ["Au", "1c", 0.5, 0.5, 0.5], ["Sn", "1d", 0, 0, 0.5], ["Sn", "2g", 0, 0.5, 0.8745]], "relaxed_in": "r²SCAN", "starting_structure": "a calculated one from the Alexandria database"}, "ground_state": {"method": "r²SCAN", "program": "dft", "energy_above_hull_meV_per_atom": 35, "magnetic_order": "none"}, "notes_on_the_results": {"notes": ["The free electrons' plasma energy is 4.19 eV (4.6 across c and 3.1 along c). The plasmon is given for light polarised across c, where the crystal conducts best. That polarisation's ε₁ first rises through zero at 2.97 eV, but with an ε₂ of 8.4 that is too damped to count as a plasmon. The lowest zero that is sharp, or has little loss, is the plasmon at 11.40 eV.", "For light polarised across c, the ε₂ of the transitions between bands is already over 1 at 0.3 eV, the lowest energy that is looked at, so no onset is given. A clear window, in which it stays under 1 just above the plasmon, is looked for only where the plasmon lies under 5 eV.", "At 633 nm, by axis, ε is −4.6 + 15i across c and −1.2 + 9.8i along c. Depending on the polarisation, it reflects 56% across c and 45% along c, a contrast of 11 points.", "The absorption of a small sphere of it in water has no strong, clear peak between 0.5 and 5 eV, but rises to 62 μm² per μm³ by 5 eV. The sphere's plasmon needs ε₁ near −3.5 and a small ε₂.", "From 3.97 eV to 4.76 eV, ε₁ is negative for one polarisation and positive for another, and that is the widest of several such stretches. But to count as hyperbolic it has to be larger in size than ε₂ in both, and no such range is 0.05 eV wide. Within that stretch it comes nearest at 4.32 eV, where ε is −0.52 + 7.2i across c and 0.58 + 7.6i along c."]}, "run_times": {"this_property": ["r²SCAN single point with independent-particle optics (10 atoms, 256 k-points, 128-point k-mesh for the optics, 189 bands, k·p interpolation between the k-points): 2.7 min on 4 vCPUs (AMD EPYC)."]}}